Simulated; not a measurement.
{"formula": "SrCaSi", "space_group": "P4/nmm", "property": "orbital make-up of the electronic states", "method": {"name": "r²SCAN, with Löwdin's projections of the states", "program": "our DFT code", "known_error": "In our tests on 61 crystals, our DFT code and VASP agreed within 0.05 eV on a centre and 1 point on a share nine times in ten, but another choice of orbitals often changes a share by 10 to 60% of itself, and typically moves a centre by 0.1 eV, or by 0.3 for an early metal's d and 0.7 for a metal's p."}, "notes": ["Our DFT code projects the states on free atoms' orbitals, made orthogonal by Löwdin's method, and our own script averages over energy, so counts and shares are approximate.", "A shell's centre is the mean energy of the middle 80% of its filled states, over all its element's atoms, and its marks are the means around their 10% and 90% points. Its count includes its share of the bonds, so a formally empty shell has one too.", "Energies are from the valence-band top, and states are counted down to −17 eV. A shell may have gaps between its marks, so its centre is a mean and needn't be a level. Weight in a distant band can pull a mark far out, and the centre too.", "The shares of the highest filled and the lowest empty state are means over any states that are degenerate with them. Those within 0.3 eV can differ, since a flatter band nearby can outweigh that state.", "The rest of the states lies in shells that aren't named, such as most elements' outer s, or in no orbital, as between the atoms. Most metals' empty p shells aren't projected on, so their neighbours' counts and shares take in part of that weight.", "The empty d shells of Sr and Ca are projected on for the shares, and not for the counts.", "The d shells of Sr and Ca are wide enough to take in part of the neighbours' states, so their weight in the filled states can be too high."], "structure": {"origin_choice": 2, "cell": {"a": 4.928, "c": 7.738}, "sites": [["Sr", "2c", 0.25, 0.25, 0.3659], ["Ca", "2a", 0.75, 0.25, 0], ["Si", "2c", 0.25, 0.25, 0.772]], "relaxed_in": "r²SCAN", "starting_structure": "a calculated one from the Alexandria database"}, "values": {"filled_shells": {"Si 3p": {"electrons_per_atom": 4.4, "centre_eV": -0.91, "lower_mark_eV": -2.0, "upper_mark_eV": -0.3}}, "shares_within_0.3_eV_of_the_valence_band_top_percent": {"Si 3p": 72, "Sr 4d": 14, "Ca 3d": 9, "the rest": 5}, "shares_within_0.3_eV_of_the_conduction_band_bottom_percent": {"Ca 3d": 46, "Sr 4d": 19, "Si 3p": 6, "the rest": 30}, "shares_of_the_highest_filled_state_percent": {"Si 3p": 91, "Ca 3d": 3, "Sr 4d": 1, "the rest": 6}, "shares_of_the_lowest_empty_state_percent": {"Ca 3d": 46, "Sr 4d": 14, "Si 3p": 3, "the rest": 37}}, "ground_state": {"method": "r²SCAN", "program": "our DFT code", "energy_above_hull_meV_per_atom": 52, "magnetic_order": "none"}, "notes_on_the_results": {"notes": ["The remaining notes are on the crystal's structure and ground state.", "The crystal lies 52 meV per atom above another structure of this formula, a measured one (COD 1528697) in space group Pnma.", "At its size, the gap in r²SCAN is typically 20 to 40% too narrow, by our tests, and can be under half the real one."]}, "run_times": {"this_property": ["Our DFT code, r²SCAN single point with density of states, 2 runs (6 atoms, 144 k-points, 847-point k-mesh for the density of states): 20 to 21 s each on 4 vCPUs (AMD EPYC).", "Of these, the runs added for the analysis of the shells (methods run: r²SCAN) used 84 vCPU-seconds.", "Of these, the runs added for the analysis of the band edges (methods run: r²SCAN) used 80 vCPU-seconds.", "A calculation may also rest on runs that weren't added for it."]}}